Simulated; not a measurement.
{"formula": "FrAu", "space_group": "Cmcm", "property": "Mössbauer parameters", "of": {"nucleus": "197Au"}, "method": {"name": "r²SCAN", "program": "dft", "known_error": "Those of linear gold(I) were 11 to 38% too small, and those of square-planar gold(III) up to 1.9 mm/s off, most of all where the measured one is near zero."}, "notes": ["Spin–orbit coupling is left out, which can move the gradients at and beside Au. In our tests it moved some heavy elements' by next to nothing, and Bi's in Bi₂Se₃ by over half.", "The line was fitted to shifts from −1.47 to +2.45 mm/s, so one outside that range may be further off.", "The remaining notes are on the crystal's structure and ground state.", "Nearly all the compounds of Fr from which the hull is built are copies of like elements' compounds, so a missing competing phase is likelier than usual."], "caution": "The crystal's structure or ground state is in some doubt; see the notes after the results.", "structure": {"cell": {"a": 5.141, "b": 12.873, "c": 5.018}, "sites": [["Fr", "4c", 0, 0.1432, 0.25], ["Au", "4c", 0, 0.4422, 0.25]], "relaxed_in": "r²SCAN", "starting_structure": "a guess, made by putting other elements into another crystal's structure, with its cell estimated from like compounds, by learned potentials and a fit to DFT's volumes"}, "values": {"sites": {"Au": {"isomer_shift_mm_per_s": null, "quadrupole_splitting_mm_per_s": 2.17, "Vzz_1e21_V_per_m2": 18.8, "asymmetry": 0.73, "Vzz_axis": "along a"}}}, "ground_state": {"method": "r²SCAN", "program": "dft", "energy_above_hull_meV_per_atom": 0, "magnetic_order": "none"}, "notes_on_the_results": {"notes": ["The parameters are for atoms at rest. Velocities are for the γ ray of 77.3 keV. The splitting has the sign of eQVzz, for the ground level's tabulated quadrupole moment Q of +547 mb (Stone, IAEA, INDC(NDS)-0833, 2021).", "At Au the isomer shift comes out as +6.74 mm/s.", "By Löwdin's projections in the DFT code, Au's d orbitals hold 9.91 electrons, and dxy + dx²−y² − (dxz + dyz)/2 − dz² is −0.01, with z along the axis of Vzz. These counts move charge from anions to cations, so they compare only between sites with like neighbours, and to about 0.03 electron. A positive imbalance makes Vzz more positive, but uneven p orbitals, which aren't counted, often outweigh it.", "The isomer shift is against a source in Pt, from the density at the nucleus by a straight line that is fitted to the measured shifts of 12 sites. It misses those by nearly a fifth of their range, so the shift isn't given as a value.", "The remaining notes are on the crystal's structure and ground state.", "An estimate puts this formula's other structure higher. It rests on a stored DFT result in the DFT code's r²SCAN.", "The ground state's bands, in r²SCAN, touch or overlap only slightly, and that functional can close a real gap."]}, "run_times": {"this_property": ["r²SCAN single point with electric field gradients (4 atoms, 6,318 k-points): 56 s on 16 vCPUs (Intel Xeon).", "r²SCAN single point with electric field gradients on a coarser k-mesh as a check (4 atoms, 2,352 k-points): 63 s on 4 vCPUs (Intel Xeon).", "r²SCAN single point (4 atoms, 1,280 k-points): 77 s on 4 vCPUs (Intel Xeon).", "Together these used 24 vCPU-minutes."]}}